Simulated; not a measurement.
{"formula": "C15H15Br2Cu2N3O3", "space_group": "P-1", "property": "relaxed structure and formation energy", "method": {"name": "r²SCAN+rVV10", "program": "dft", "known_error": "On molecular and organic crystals with hydrogen in our tests, none with a Hubbard U, it put 14 formation energies 0.1 eV per atom below their measured enthalpies, and made volumes 5% too small, on average. Its competing phases and elements may have used any of our builds. Put on one zero, their energies agreed within 0.13 meV per atom in nine of ten, but about one magnetic run in fifty ended in another state."}, "notes": ["The hull is built from a list of measured and predicted phases of these elements, in the same method. Most of those were relaxed by a learned potential and then loosely by DFT, which in a few left the potential's cell as it was.", "In our tests the cohesive energies of 22 transition metals missed by 0.4 eV per atom on average, and a compound carries its elements' errors in proportion.", "The formation energy leaves out zero-point energy, which matters with so much hydrogen.", "An organic compound can lie far above the hull and still keep, since its bonds change only over high barriers.", "The groups are judged by their atoms' distances, and leave out bonds to metals.", "A label such as N1 counts that element's sites, in the structure's order.", "The formation energy is relative to N₂ molecules, H₂ molecules, fcc Cu, graphite, O₂ molecules and solid Br₂.", "Our list of phases has no other structure of this formula, so none was compared.", "r²SCAN binds monovalent Cu in halides too weakly against divalent Cu and the metal, by 0.3 to 0.5 eV for each Cu atom in our tests against measurement. So it makes the real CuCl, CuBr and CuI unstable, and halides with less Cu too stable.", "r²SCAN+rVV10 puts Cu's and Ag's filled d levels too high, so such a compound's gap is typically 0.6 to 1.1 eV too narrow, and can close."], "values": {"formation_energy_eV_per_atom": -0.185, "energy_above_hull_meV_per_atom": 257, "cohesive_energy_eV_per_atom": 4.81, "band_gap_eV": 1.21, "gap_is_direct": true, "least_direct_gap_eV": 1.21, "density_g_per_cm3": 2.33, "volume_Å3_per_atom": 10.19, "magnetic_order": "none", "covalent_groups_of_non_metals_per_formula_unit": {"C15H15N3O3": 1}, "dimensions_of_bonding": 1, "is_polar": false, "nearest_neighbours_Å": {"H–C": 1.08, "N–C": 1.29, "C–O": 1.33, "C–C": 1.39, "N–Cu": 1.91, "Cu–Br": 2.36}, "neighbours": {"N1, N2 and N3": "2 C (1 at 1.29 and 1 at 1.47 to 1.48 Å) (106 to 107° apart) and 1 Cu at 1.91 to 1.93 Å", "H1, H2, H3, H4, H5, H6, H7, H8, H9, H10, H11, H12, H13, H14 and H15": "1 C at 1.08 to 1.10 Å", "Cu1": "1 N at 1.93 Å and 2 Br at 2.36 and 2.40 Å [CuNBr₂ trigonal plane]", "Cu2": "2 N at 1.91 and 1.92 Å (148° apart) and 2 Br at 2.66 and 2.75 Å [CuN₂Br₂, with angles of 94 to 148°]", "C1, C7 and C8": "2 H at 1.09 to 1.10 Å (108 to 109° apart), 1 N at 1.47 to 1.48 Å and 1 C at 1.52 to 1.53 Å (N–C–C 103 to 104°)", "C2, C6 and C11": "2 H at 1.09 Å (109 to 111° apart), 1 O at 1.45 to 1.47 Å and 1 C at 1.52 to 1.53 Å (O–C–C 102 to 104°)", "C3, C9 and C15": "1 N at 1.29 Å, 1 O at 1.33 to 1.35 Å and 1 C at 1.46 Å", "C4, C12 and C13": "1 H at 1.08 to 1.09 Å and 2 C at 1.39 to 1.40 Å (C–C–C 119 to 120°)", "C5, C10 and C14": "3 C at 1.39 to 1.46 Å", "O1, O2 and O3": "2 C at 1.33 to 1.47 Å (106 to 107° apart)", "Br1": "1 Cu at 2.40 Å", "Br2": "3 Cu (1 at 2.36, 1 at 2.66 and 1 at 2.75 Å)"}, "shortest_distances_of_other_pairs_Å": {"Cu–C": 2.85, "Cu–Cu": 3.49}, "lowest_mixture_of_other_formulas": [{"formula": "C", "share_of_atoms": 0.362}, {"formula": "NH4Br", "space_group": "P-43m", "share_of_atoms": 0.3, "formation_energy_eV_per_atom": -0.6, "structure_is_from": "the Materials Project"}, {"formula": "(NH4)2CO3·H2O", "space_group": "Pnma", "share_of_atoms": 0.212, "formation_energy_eV_per_atom": -0.855, "structure_is_from": "OQMD"}, {"formula": "H2O", "space_group": "R-3", "share_of_atoms": 0.075, "formation_energy_eV_per_atom": -1.067, "structure_is_from": "the Materials Project"}, {"formula": "Cu", "share_of_atoms": 0.05}], "energy_above_that_mixture_meV_per_atom": 257}, "structure": {"cell": {"a": 6.852, "b": 11.087, "c": 11.177, "alpha": 86.79, "beta": 78.51, "gamma": 78.49}, "sites": [["N", "2i", 0.1152, 0.4148, 0.234], ["N", "2i", 0.306, 0.8633, 0.863], ["N", "2i", 0.3907, 0.7865, 0.1754], ["H", "2i", 0.0182, 0.3443, 0.6007], ["H", "2i", 0.1328, 0.4388, 0.415], ["H", "2i", 0.0767, 0.9551, 0.6506], ["H", "2i", 0.0976, 0.8512, 0.2736], ["H", "2i", 0.115, 0.7158, 0.0282], ["H", "2i", 0.1011, 0.5937, 0.6036], ["H", "2i", 0.1435, 0.0392, 0.8307], ["H", "2i", 0.1938, 0.7745, 0.4652], ["H", "2i", 0.2272, 0.3816, 0.6517], ["H", "2i", 0.269, 0.9508, 0.2774], ["H", "2i", 0.3331, 0.3246, 0.015], ["H", "2i", 0.3422, 0.9335, 0.5872], ["H", "2i", 0.4062, 0.0141, 0.765], ["H", "2i", 0.4364, 0.8186, 0.4225], ["H", "2i", 0.47, 0.553, 0.6969], ["Cu", "2i", 0.2026, 0.2389, 0.225], ["Cu", "2i", 0.3954, 0.8577, 0.0158], ["C", "2i", -0.0175, 0.5419, 0.642], ["C", "2i", 0.0629, 0.4045, 0.6595], ["C", "2i", 0.1182, 0.5112, 0.164], ["C", "2i", 0.2008, 0.6347, 0.9794], ["C", "2i", 0.2136, 0.5187, 0.0359], ["C", "2i", 0.2292, 0.9221, 0.668], ["C", "2i", 0.2538, 0.8548, 0.2798], ["C", "2i", 0.2712, 0.9726, 0.7833], ["C", "2i", 0.2847, 0.7707, 0.8059], ["C", "2i", 0.295, 0.6462, 0.8582], ["C", "2i", 0.3181, 0.7838, 0.3899], ["C", "2i", 0.3219, 0.4148, 0.9709], ["C", "2i", 0.3972, 0.5429, 0.7913], ["C", "2i", 0.4139, 0.4266, 0.8489], ["C", "2i", 0.4626, 0.6798, 0.2184], ["O", "2i", 0.0294, 0.6205, 0.2154], ["O", "2i", 0.246, 0.7894, 0.6937], ["O", "2i", 0.41, 0.6619, 0.3402], ["Br", "2i", 0.242, 0.1551, 0.4233], ["Br", "2i", 0.2311, 0.101, 0.0662]], "relaxed_in": "r²SCAN+rVV10", "before_relaxation": {"source": "a measured one from the Crystallography Open Database", "space_group": "P-1", "cell": {"a": 7.145, "b": 11.191, "c": 11.4, "alpha": 85.81, "beta": 76.36, "gamma": 77}, "sites": [["N", "2i", 0.1026, 0.4139, 0.2317], ["N", "2i", 0.3063, 0.8625, 0.8653], ["N", "2i", 0.3885, 0.7846, 0.174], ["H", "2i", 0.0298, 0.3655, 0.6058], ["H", "2i", 0.0642, 0.4362, 0.4137], ["H", "2i", 0.1121, 0.9582, 0.658], ["H", "2i", 0.1238, 0.8593, 0.2821], ["H", "2i", 0.128, 0.7022, 0.0245], ["H", "2i", 0.1295, 0.5799, 0.6213], ["H", "2i", 0.1562, 0.0304, 0.8214], ["H", "2i", 0.2034, 0.7755, 0.4503], ["H", "2i", 0.219, 0.382, 0.6462], ["H", "2i", 0.2864, 0.9351, 0.2792], ["H", "2i", 0.329, 0.3376, 0.0082], ["H", "2i", 0.3415, 0.9317, 0.6028], ["H", "2i", 0.3846, 0.0084, 0.7643], ["H", "2i", 0.4094, 0.8143, 0.4176], ["H", "2i", 0.4699, 0.5538, 0.7203], ["Cu", "2i", 0.1969, 0.232, 0.2289], ["Cu", "2i", 0.3937, 0.8631, 0.0155], ["C", "2i", 0.0153, 0.5431, 0.646], ["C", "2i", 0.0766, 0.4076, 0.6609], ["C", "2i", 0.1069, 0.5091, 0.1658], ["C", "2i", 0.2019, 0.6329, 0.982], ["C", "2i", 0.2111, 0.5178, 0.0388], ["C", "2i", 0.2402, 0.9195, 0.6731], ["C", "2i", 0.2621, 0.8531, 0.2802], ["C", "2i", 0.2716, 0.9702, 0.7842], ["C", "2i", 0.2889, 0.7712, 0.8126], ["C", "2i", 0.2993, 0.6458, 0.8651], ["C", "2i", 0.3185, 0.7798, 0.3863], ["C", "2i", 0.3215, 0.4154, 0.9724], ["C", "2i", 0.4061, 0.5449, 0.8005], ["C", "2i", 0.4192, 0.4287, 0.8548], ["C", "2i", 0.4592, 0.679, 0.2149], ["O", "2i", 0.014, 0.6178, 0.2152], ["O", "2i", 0.2528, 0.7878, 0.7023], ["O", "2i", 0.4136, 0.6584, 0.3352], ["Br", "2i", 0.2285, 0.1557, 0.4247], ["Br", "2i", 0.2354, 0.1038, 0.0654]]}}, "measured": ["Measured at an unlisted temperature: a = 7.145 Å, b = 11.191 Å, c = 11.400 Å, α = 85.81°, β = 76.36° and γ = 77.00° (Huang et al., CrystEngComm, 2010; COD 7212654). The relaxed volume is 5.5% smaller. In the measured cell, the relaxed fractional coordinates put every atom but H within 0.26 Å of its measured place, and every H within 0.51 Å. A measured place of H is often rough, above all where it was found with X-rays, which hardly see H and put it too near the atom that it is bonded to. One C atom's nearest N in the measured crystal lies at 1.26 Å, and in the relaxed one those two lie 1.29 Å apart. Either the calculation or the measurement may be at fault, since published coordinates are often much less sure than the cell."], "notes_on_the_results": {"notes": ["DFT reaches this structure both by itself and after a learned potential has taken the relaxation's first steps. No distortion of lower symmetry was looked for, except any that an order of spins or orbitals brings, so the crystal may be unstable against one.", "Its volume ends 6% smaller than in the measured structure from which it began. The calculation leaves out thermal and zero-point expansion.", "Through its 1 N and 2 Br, Cu1 shares corners with 2 Cu (Cu–Br–Cu 88 to 138°). Through its 2 N and 2 Br, Cu2 shares an edge with 1 Cu, and corners with 2 Cu (Cu–Br–Cu 88 to 138°). That count leaves out C and O.", "The strongest bonds, judged by their lengths, form chains, and the shortest contact between those is H–H at 2.21 Å. Between atoms other than H it is Cu–O at 3.10 Å.", "No lower state came from starting with parallel or opposed spins.", "The band gap is direct, at a point near k = (−0.29, 0.02, 0.36). The valence bands are as high at the zone-boundary point k = (0.5, 0, 0.5), to within 0.01 eV. Here k is in the reciprocal axes of the conventional cell."]}, "run_times": {"relaxation_and_ground_state": ["The learned potential PET-MAD, first guess at the structure, which DFT may not use (80 atoms): 65 s on 4 vCPUs (AMD EPYC).", "r²SCAN+rVV10 single point, 4 runs (80 atoms, 12 k-points): from 7 s (light settings) to 21 s (spin-polarised, light settings) on 16 vCPUs (AMD EPYC), summing to 68 s.", "r²SCAN+rVV10 relaxation, 4 runs (80 atoms): from 12 s (12 k-points, 2 steps) to 47 s (12 k-points, 13 steps) on 16 vCPUs (AMD EPYC), summing to 2.1 min.", "r²SCAN+rVV10 single point with band energies, 2 runs (80 atoms, 12 k-points): 22 s (bands at 23 k-points) and 38 s (bands at 64 k-points) on 16 vCPUs (AMD EPYC).", "Together these used 73 vCPU-minutes."]}}